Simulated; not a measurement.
{"formula": "LaRu2", "space_group": "Fd-3m", "property": "relaxed structure and ground state", "method": {"name": "r²SCAN+rVV10", "program": "dft", "in_general": "The crystal is relaxed with density functional theory in a plane-wave PAW code, using r²SCAN+rVV10, with spin. That is r²SCAN, a meta-GGA functional, with the nonlocal rVV10 term for dispersion forces. DFT starts from a learned potential's guess (PET-MAD or PET-OMat) where that lies near the starting structure, and from the starting structure too where the guess goes far. A few collinear magnetic orders are tried wherever a moment survives, and the relaxation keeps the starting symmetry unless such an order lowers it. All this is at 0 K, for perfectly ordered crystals, without zero-point energy, spin–orbit coupling or a Hubbard U."}, "caution": "Some of these results are doubtful; see the notes after them.", "structure": {"origin_choice": 2, "cell": {"a": 7.648}, "sites": [["La", "8a", 0.125, 0.125, 0.125], ["Ru", "16d", 0.5, 0.5, 0.5]], "relaxed_in": "r²SCAN+rVV10", "starting_structure": "a measured one from the Crystallography Open Database", "before_relaxation": {"space_group": "Fd-3m", "origin_choice": 2, "cell": {"a": 7.71}, "sites": [["La", "8a", 0.125, 0.125, 0.125], ["Ru", "16d", 0.5, 0.5, 0.5]]}}, "values": {"volume_Å3_per_atom": 18.64, "density_g_per_cm3": 10.13, "formation_energy_eV_per_atom": -0.093, "cohesive_energy_eV_per_atom": 5.97, "band_gap_eV": 0.0, "magnetic_order": "ferromagnetic", "net_spin_moment_μB_per_formula_unit": 0.31, "largest_atomic_spin_moment_μB": 0.18}, "measured": ["Measured at an unlisted temperature: a = 7.710 Å (Dewees et al., Journal of the Less-Common Metals 86, L9, 1982; COD 1523459). The relaxed volume is 2.4% smaller."], "notes_on_the_results": {"notes": ["Relaxed LaRu₂: space group Fd-3m, 6 atoms in the primitive cell, 18.64 Å³ per atom, 10.13 g/cm³", "Neighbours: La has 12 Ru at 3.17 Å and 4 La at 3.31 Å. Ru has 6 Ru at 2.70 Å and 6 La at 3.17 Å [icosahedron].", "Formation energy: −0.093 eV per atom, from double hcp La (space group P6_3/mmc) and hcp Ru (space group P6_3/mmc).", "Cohesive energy: 5.97 eV per atom, from free atoms. The elements' own are La 4.23, Ru 6.69. The calculated values leave out spin–orbit coupling, which lowers the cohesive energy of this crystal by 0.16 eV per atom, to 5.81. That estimate has only the changes in the elements' own cohesive energies.", "Magnetism: undecided, since the lowest states are too close to rank with confidence. One has no moments, and the results here are for another, which is ferromagnetic, with a net moment of 0.31 μB per formula unit (μ₀M = 0.064 T). The moments within atomic spheres, whose radii are about 0.4 of each atom's shortest bond and so grow with it, are Ru 0.18 μB. DFT often gives a metal weak moments that the real one lacks, so these may not be real.", "This is the lowest state found from seven collinear starts. On the structure relaxed from parallel spins, rougher runs with fewer k-points give the states these energies in meV per Ru, by the share of Ru–Ru pairs that are opposed: parallel, 0; half at 4.68 Å (0.3 μB on only 3/4 of the Ru), +1.4; no moments, +2.2.", "Band gap (r²SCAN+rVV10): none, so it is a metal. The density of states at the Fermi level, averaged over about 0.1 eV, is 0.95 per eV per atom. Its spin polarisation is 43%, in favour of the minority spin."]}, "run_times": {"this_calculation": ["r²SCAN+rVV10 single point, 10 runs (6 atoms): from 3 s (7×7×7 k-mesh, light settings) to 13 s (7×7×7 k-mesh, spin-polarised, light settings) on 4 vCPUs (AMD EPYC), summing to 64 s.", "r²SCAN+rVV10 single point, 4 runs (12 atoms, spin-polarised): from 10 s (216 k-points, light settings) to 78 s (512 k-points) on 16 vCPUs, summing to 2.2 min.", "r²SCAN+rVV10 relaxation, 2 runs (6 atoms, 7×7×7 k-mesh, spin-polarised, 4 steps): 8 to 12 s each on 16 vCPUs (AMD EPYC).", "r²SCAN+rVV10 single point with band energies (6 atoms, 1,024 k-points, bands at 72 k-points, spin-polarised): 15 s on 16 vCPUs (Intel Xeon).", "Together these used 48 vCPU-minutes."]}}